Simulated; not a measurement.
{"formula": "LaInO3", "space_group": "Pnma", "property": "point defect", "of": {"defect": "O vacancy", "site": ["O", "4c", 0.4552, 0.25, 0.6129]}, "method": {"name": "HSE06 supercell at one k-point, with the atoms held where r²SCAN left them after a search in PBEsol, and corrected for its size", "program": "VASP 6.6.1, with our DFT code for the band gap and the permittivities, and pydefect 0.10.1 for the correction", "known_error": "Seven anion vacancies' levels were 0.5 eV from measured ones on average."}, "notes": ["The remaining notes are on the crystal's structure and ground state.", "The gap in r²SCAN is typically 20 to 30% too narrow, by our tests."], "caution": "Some of these results are doubtful; see the notes after them.", "values": {"host_band_gap_eV": 4.3, "stable_charges": [2, 1, 0], "further_charges_may_be_stable": true, "transition_levels": [{"charges": "+2/+1", "above_valence_band_eV": 2.76, "below_conduction_band_eV": 1.55}, {"charges": "+1/0", "above_valence_band_eV": 2.83, "below_conduction_band_eV": 1.47}]}, "structure": {"cell": {"a": 5.95, "b": 8.251, "c": 5.735}, "sites": [["La", "4c", 0.0533, 0.25, 0.4845], ["In", "4a", 0, 0, 0], ["O", "4c", 0.4552, 0.25, 0.6129], ["O", "8d", 0.1983, 0.5597, 0.696]], "relaxed_in": "r²SCAN", "starting_structure": "a measured one from the Crystallography Open Database"}, "ground_state": {"method": "r²SCAN", "program": "our DFT code", "energy_above_hull_meV_per_atom": 0, "magnetic_order": "none"}, "notes_on_the_results": {"notes": ["Charges from +2 to 0 were calculated, in a supercell of 80 atoms whose images lie 11.5 Å apart. There, at one mean-value k-point, away from Γ, VASP relaxed seven defect structures with PBEsol, and then, with r²SCAN, the best at each charge that the defect held. A relaxation stops, often at its first step in the second functional, once it is predicted to gain under 4 meV more in the first or 8 meV in the second, and that gain is counted. One that runs out of steps may have up to 50 meV left. The size correction (after Kumagai and Oba) uses a static permittivity of 22 to 28 by axis. Of two sites it is on the one that is lowest at a charge of +2, by 0.02 eV in PBEsol. Its other charges were started only there, and on another site its levels may differ.", "VASP then ran HSE06 on three of the defect's structures and on the perfect cell, with the atoms held. Those are the states that were stable in r²SCAN or might become so, and the hybrid hasn't tested any other charge. The valence-band top is the perfect cell's highest level, moved by r²SCAN's step from its k-point to the true top, and the gap of 4.3 eV is HSE06's by our DFT code.", "As the Fermi level rises through the gap, the defect's charge goes from +2 to +1, then 0. (+2/+1) lies 2.76 eV above the valence-band top and 1.55 eV below the conduction-band bottom. (+1/0) lies 2.83 eV above the valence-band top and 1.47 eV below the conduction-band bottom. No negative state was found to be stable in the gap.", "Counting from the valence-band top, the study from r²SCAN's energies, in the same gap, has (+2/+1) at 2.67 eV; (+1/0) at 2.79 eV.", "At a charge of +2, its 2 nearest In (at first 2.18 Å away) move about 0.2 Å outwards, and its 2 nearest La (at first 2.38 to 2.50 Å away) move about 0.15 Å outwards. At a charge of +1, with one unpaired electron and 43% of the atoms' spin on two In and two La, its 2 nearest In (at first 2.18 Å away) move by under 0.05 Å on average, and its 2 nearest La (at first 2.38 to 2.50 Å away) move about 0.1 Å outwards. At a charge of 0, its 2 nearest In (at first 2.18 Å away) move about 0.25 Å inwards, and its 2 nearest La (at first 2.38 to 2.50 Å away) move about 0.15 Å outwards.", "No run was made at a negative charge, since the search stops where PBEsol shows no level of the defect's own for more electrons, so such a state isn't ruled out.", "The charge +1 is stable by only 0.04 eV, which is within this method's error, so it may not be stable at all. HSE06 often makes so wide a gap too narrow, by a few tenths of an eV or, in the widest, by over 2 eV, so levels may lie further from one edge or both than is given, and one just inside the true gap may be missed.", "The remaining notes are on the crystal's structure and ground state.", "Only estimates put some other structures of this formula higher, so one may still be lower. They rest partly on a stored DFT result in our DFT code's r²SCAN, and partly on structures that a learned potential relaxed, and DFT didn't."]}, "run_times": {"this_property": ["Our DFT code, r²SCAN single point (20 atoms, 36 k-points): 11 s on 4 vCPUs (Intel Xeon 6975P-C).", "Our DFT code, HSE06 single point with band energies (20 atoms, 24 k-points, bands at 2 k-points): 52 s on 16 vCPUs (AMD EPYC).", "Our DFT code, r²SCAN single point with band energies (20 atoms, 64 k-points, bands at 4 k-points): 9 s on 4 vCPUs (AMD EPYC 9R45).", "Our DFT code, r²SCAN DFPT Γ-point phonons, permittivity and Born charges with their ground state (20 atoms, 36 k-points, further k-points of its own for the field's response): 1.9 min on 4 vCPUs (AMD EPYC 9R45).", "pydefect, finite-size charge corrections, 9 runs: 2 to 3 s each on 4 vCPUs, summing to 21 s.", "Its runs, timed or not, include those on the perfect crystal, and the semilocal search for the defect's structures."]}}